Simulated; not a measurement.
{"formula": "Y2PdSn4", "space_group": "Amm2", "property": "Mössbauer parameters", "of": {"nucleus": "119Sn"}, "method": {"name": "r²SCAN", "program": "dft", "known_error": "In our tests its isomer shifts missed 27 measured ones by 0.12 mm/s on average, and its splittings were typically a quarter off, and too large for tin(II)."}, "notes": ["The parameters are for atoms at rest. Velocities are for the γ ray of 23.87 keV. The splitting has the sign of eQVzz, for the excited level's tabulated quadrupole moment Q of −132 mb (Stone, IAEA, INDC(NDS)-0833, 2021). A site's number counts its element's sites in the structure's order.", "The isomer shift is against CaSnO₃ or SnO₂, from the density at the nucleus by a straight line that is fitted to the measured shifts of 27 sites. How well it ranks similar crystals hasn't been tested.", "Spin–orbit coupling is left out, which can move the gradients at and beside Sn. In our tests it moved some heavy elements' by next to nothing, and Bi's in Bi₂Se₃ by over half.", "Where the asymmetry is near 1, the signs and Vzz's axis say little."], "structure": {"cell": {"a": 4.365, "b": 4.339, "c": 18.478}, "sites": [["Y", "2a", 0, 0, 0], ["Y", "2b", 0.5, 0, 0.2144], ["Pd", "2a", 0, 0, 0.7837], ["Sn", "2a", 0, 0, 0.3701], ["Sn", "2a", 0, 0, 0.6452], ["Sn", "2b", 0.5, 0, 0.545], ["Sn", "2b", 0.5, 0, 0.868]], "relaxed_in": "r²SCAN", "starting_structure": "a guess, made by putting other elements into another crystal's structure, and relaxing or resizing it with learned potentials"}, "values": {"sites": {"Sn1": {"isomer_shift_mm_per_s": 1.94, "quadrupole_splitting_mm_per_s": 1.69, "Vzz_1e21_V_per_m2": -17.8, "asymmetry": 0.95, "Vzz_axis": "along c"}, "Sn2": {"isomer_shift_mm_per_s": 1.78, "quadrupole_splitting_mm_per_s": -0.38, "Vzz_1e21_V_per_m2": 4.04, "asymmetry": 0.96, "Vzz_axis": "along a"}, "Sn3": {"isomer_shift_mm_per_s": 2.23, "quadrupole_splitting_mm_per_s": 1.44, "Vzz_1e21_V_per_m2": -15.4, "asymmetry": 0.91, "Vzz_axis": "along b"}, "Sn4": {"isomer_shift_mm_per_s": 1.93, "quadrupole_splitting_mm_per_s": 1.66, "Vzz_1e21_V_per_m2": 17.5, "asymmetry": 0.98}}, "mean_isomer_shift_mm_per_s": 1.97}, "ground_state": {"method": "r²SCAN", "program": "dft", "energy_above_hull_meV_per_atom": 54, "magnetic_order": "none"}, "notes_on_the_results": {"notes": ["At Sn4 the asymmetry is so near 1 that the quadrupole splitting and Vzz have no sign.", "By Löwdin's projections, Sn1's valence shell holds 1.38 s and 2.80 p electrons, of which the p orbital along the axis of Vzz holds 1.12 electrons, and the two across it 0.84 each on average; Sn3's valence shell holds 1.44 s and 2.80 p electrons, of which the p orbital along the axis of Vzz holds 1.10 electrons, and the two across it 0.85 each on average; Sn4's valence shell holds 1.38 s and 2.82 p electrons, of which the p orbital along the axis of Vzz holds 0.81 electrons, and the two across it 1.01 each on average. These counts move charge from anions to cations, so they compare only between sites with like neighbours, and to about 0.03 electron. In our tests such counts followed large changes of a gradient, but not always those of about 10%. In a few test crystals an s electron was worth about +3.6 mm/s of shift, and a p electron −0.4."]}, "run_times": {"this_property": ["r²SCAN single point with electric field gradients, 2 runs (7 atoms): 8 s (1,200 k-points) and 14 s (2,560 k-points) on 16 vCPUs (AMD EPYC).", "r²SCAN single point (7 atoms, 540 k-points): 39 s on 4 vCPUs (AMD EPYC).", "Together these used 8.5 vCPU-minutes."]}}